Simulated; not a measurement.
{"formula": "LiBiHfS4", "space_group": "Imma", "property": "spin–orbit splittings at the band edges", "method": {"name": "r²SCAN with spin–orbit coupling", "program": "dft", "known_error": "In our tests on 11 semiconductors with no atom heavier than tellurium, r²SCAN's split-off energies were typically 5% under the measured ones (in Carrier and Wei, arXiv:cond-mat/0403409), while its gaps are usually too narrow, and its spin splittings have had only one test against measurement (Sakano et al., arXiv:1205.3005)."}, "notes": ["The bands, and so the gap, were made self-consistent with spin–orbit coupling, with no atom moved.", "The crystal has an inversion, which with time reversal keeps every level twofold, so no band's spins are split.", "Coordinates of k are in the reciprocal axes of the conventional cell."], "caution": "The crystal's structure or ground state is in some doubt; see the notes after the results.", "structure": {"cell": {"a": 7.521, "b": 7.897, "c": 11.188}, "sites": [["Li", "4e", 0, 0.25, 0.6242], ["Bi", "4a", 0, 0, 0], ["Hf", "4c", 0.25, 0.25, 0.25], ["S", "8h", 0, 0.0261, 0.2492], ["S", "8i", 0.2416, 0.25, 0.4767]], "relaxed_in": "r²SCAN", "starting_structure": "a calculated one from the Alexandria database"}, "values": {"r²SCAN_gap_without_the_coupling_eV": 1.39, "r²SCAN_gap_with_the_coupling_eV": 1.36, "valence_top_at": "zone-boundary point k = (0, 0, 1)", "conduction_bottom_at": "Γ", "valence_spin_splitting_meV": 0, "valence_spin_splitting_coefficient_α_eV_Å": 0, "conduction_spin_splitting_meV": 0, "conduction_spin_splitting_coefficient_α_eV_Å": 0}, "ground_state": {"method": "r²SCAN", "program": "dft", "energy_above_hull_meV_per_atom": 5, "magnetic_order": "none"}, "notes_on_the_results": {"notes": ["Without the coupling, neither edge is a threefold level that lies clear of the other bands, so no split-off energy is given.", "The remaining notes are on the crystal's structure and ground state.", "Spin–orbit coupling narrows the gap in r²SCAN little, if at all. In our tests on such compounds of Pb, Bi or Po, that gap was typically 20 to 30% narrower than HSE06's, which may itself be too wide."]}, "run_times": {"this_property": ["r²SCAN+SOC single point with band energies (14 atoms, 3×3×3 k-mesh, with a search for the band edges over many further k-points): 21 s on 16 vCPUs (Intel Xeon)."]}}